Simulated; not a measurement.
{"material": "amorphous SiO₂/largely crystalline HfO₂ with an oxide layer of 50% Ca and 50% Po", "family": "dipole layers between amorphous silica and largely crystalline hafnia", "design": {"dopant": "Ca", "codopant": "Po", "share": 50}, "added_cations_1e14_per_cm2": {"Ca": 3.63, "Po": 3.63}, "method": "Learned potentials made this structure. NEP89 quenched the two films, and PET-MAD relaxed them, and then, with every mass set to 25 u, melted the middle of the stack at 5000 K, held it at 3200 K for 4.5 ps, cooled it to 1400 K in 9 ps and then to 100 K, and relaxed it. r²SCAN at 500 eV (PAW, Γ point, dipole correction) then relaxed it for up to 12 steps, towards 0.12 eV/Å. Atoms tagged 0 stayed where the potentials put them, and those tagged 2 moved as one body. The undoped stacks' and crystalline oxides' values were calculated beforehand in the DFT code, with the same PAW files. A threshold shift is the vacuum step of a blank, which is the same stack with a layer of HfO₂, less this stack's.", "check_against_measurements": "This method missed its check: for six elements, differences between mean shifts were 0.32 V off, where 0.25 was allowed and predicting no change gives 0.44. That supports a large change's direction, and not its size. The other quantities are unchecked. No measured shift was compared for Ca. No measured shift was compared for Po.", "limits": "There is no silicon channel, gate metal or fixed charge, and the layer was put at the interface by hand. The potentials have no explicit long-range electrostatics. PET-MAD's energies favour large dipoles more than r²SCAN's do, so it probably exaggerates differences between layers. The slab's free faces can set its gap. The melt's height is fixed by an assumed volume for each oxide, which the added thickness mostly repeats.", "note": "This is one small glass. Its step scatters from glass to glass by 0.6 to 1.2 V, depending on the layer, so only the mean of many is a prediction. A state's shares are as the DFT code divides it among the atoms, and another division would give other shares.", "zero_of_the_shifts": "The blank only adds HfO₂ to HfO₂, which should shift nothing, yet its vacuum step lies 0.26 ± 0.05 V from that of the stack with no layer, for an unknown cause. So the zero of these shifts is unsure by about that much, and those from the blank were mostly more negative than the measured ones.", "threshold_shift_of_all_cells_V": {"mean": -0.968, "standard_error": 0.074, "cells": 127, "mean_from_the_stack_with_no_layer": -0.707}, "r2SCAN": {"vacuum_step_hafnia_less_silica_eV": -1.023, "slab_gap_eV": 2.976, "highest_filled_state_shares": {"Si": 0.01, "O": 0.93, "Hf": 0.02, "Po": 0.03, "Ca": 0.01}, "lowest_empty_state_shares": {"Si": 0.01, "O": 0.5, "Hf": 0.04, "Po": 0.44, "Ca": 0.01}, "threshold_shift_V": -0.603, "largest_force_left_eV_per_angstrom": 2.323, "dopants": {"Ca": {"effective_coordination_number": 5.29, "oxygen_bond_angstrom": 2.363, "share_of_its_oxygens_on_Si": 0.3, "share_of_its_oxygens_on_Hf": 0.65}, "Po": {"effective_coordination_number": 3.28, "oxygen_bond_angstrom": 2.043, "share_of_its_oxygens_on_Si": 0.15, "share_of_its_oxygens_on_Hf": 0.69}}, "Si_O_Si_bridges": 46, "oxygens_on_one_Si": 5, "O_O_bonds": 0}, "structure_from_the_learned_potentials": {"cell_angstrom": [10.5, 10.5, 29.0], "elements": "Si Si O O Si O O Si O Si Si Si O O O O Si Si O O O O Si O O O O O Si O Si O O O O O Si O Si O Si O O O O O O O O O Si O Si Si Si Si O Si O O O O O Si Si O O O O O O Si O O O O O O Hf O O O O O Hf O O Hf O Hf O O Hf O O O Hf Hf O Hf Hf O O Hf O O O O Hf Hf O Hf Hf Hf O O O O Hf O O O O O O O Hf O Hf Hf O O Hf O O O O Hf Hf Hf O Hf O O Po O O Po O O O O Po O Ca Po Ca O O Ca O Ca O O", "tags": "10011110111001011101001010100101101010011100011111101000111000010011101011221221211222222111112112122221121222212121111222111111212221212121112211111111111111111111", "positions_angstrom": [[7.234, 4.397, 12.457], [10.06, 7.42, 6.449], [2.42, 7.739, 7.588], [3.593, 8.359, 10.033], [10.272, 0.825, 12.603], [0.569, 3.482, 9.556], [6.052, 5.826, 10.006], [6.4, 3.985, 6.996], [5.426, 10.005, 10.5], [2.562, 1.429, 12.224], [7.433, 0.313, 12.955], [7.18, 6.887, 6.143], [9.618, 8.591, 7.501], [0.93, 7.275, 15.732], [2.889, 2.609, 8.512], [1.992, 1.126, 10.638], [0.483, 3.319, 11.161], [7.394, 4.908, 9.663], [6.654, 5.325, 6.053], [10.345, 4.749, 11.681], [2.307, 5.9, 5.792], [6.117, 7.909, 5.412], [4.894, 5.213, 10.982], [0.992, 3.598, 6.986], [4.269, 4.005, 10.128], [8.722, 7.001, 5.583], [10.062, 7.374, 11.298], [6.251, 1.048, 8.559], [8.091, 9.01, 7.866], [3.698, 2.087, 13.172], [3.432, 8.661, 8.438], [3.328, 10.355, 12.108], [1.249, 1.016, 13.26], [0.709, 1.144, 8.433], [5.597, 4.782, 12.403], [4.889, 4.062, 7.565], [9.355, 5.96, 11.251], [2.571, 5.163, 8.266], [4.986, 8.916, 6.037], [1.857, 7.955, 12.187], [1.597, 0.167, 9.395], [0.908, 9.283, 9.94], [0.806, 8.001, 5.545], [0.138, 6.085, 7.21], [6.625, 2.439, 6.414], [3.201, 6.473, 13.962], [7.448, 0.7, 11.323], [7.457, 3.822, 10.91], [10.037, 2.039, 11.548], [8.73, 5.806, 9.774], [3.245, 7.167, 12.531], [2.778, 10.134, 8.43], [0.583, 8.607, 11.37], [1.266, 2.675, 8.32], [3.678, 4.028, 8.632], [6.469, 0.862, 6.935], [3.54, 5.968, 11.464], [4.2, 9.331, 11.246], [6.29, 0.861, 13.845], [7.447, 4.266, 8.195], [7.717, 10.283, 6.878], [4.834, 8.659, 7.644], [3.55, 8.438, 5.351], [6.763, 0.166, 9.922], [1.484, 5.181, 7.04], [7.299, 7.582, 7.628], [1.869, 3.157, 11.973], [7.814, 9.545, 9.363], [7.579, 9.152, 13.157], [5.354, 0.035, 6.01], [4.534, 8.177, 12.392], [2.321, 7.546, 5.973], [9.853, 4.838, 16.459], [3.294, 8.211, 16.133], [3.526, 4.386, 23.598], [5.971, 7.88, 23.646], [7.482, 7.82, 19.986], [6.291, 6.128, 21.834], [7.408, 0.881, 22.114], [2.633, 9.822, 18.123], [3.57, 6.125, 21.638], [7.276, 6.038, 17.92], [2.35, 7.745, 19.998], [8.824, 9.628, 21.637], [7.408, 4.38, 22.12], [8.778, 7.881, 23.595], [3.524, 0.881, 23.589], [2.159, 7.878, 22.116], [5.966, 0.876, 23.639], [1.012, 4.056, 17.736], [7.922, 0.985, 19.75], [8.003, 0.872, 16.45], [9.03, 9.384, 19.536], [2.206, 5.85, 17.864], [8.772, 0.883, 23.59], [5.066, 1.145, 19.566], [3.267, 6.186, 16.092], [10.072, 6.128, 23.223], [0.036, 10.254, 18.741], [2.159, 4.38, 22.12], [4.824, 9.626, 23.217], [6.29, 2.631, 21.832], [1.044, 9.629, 21.836], [5.869, 4.486, 17.455], [2.598, 2.706, 17.816], [5.97, 4.376, 23.649], [0.278, 2.307, 16.429], [8.818, 2.634, 21.638], [4.821, 6.127, 23.225], [2.156, 0.88, 22.118], [3.569, 2.636, 21.639], [8.64, 6.078, 19.458], [7.411, 7.878, 22.119], [3.662, 2.68, 19.538], [1.04, 6.128, 21.829], [7.825, 9.363, 17.967], [9.89, 7.616, 19.1], [1.844, 4.695, 15.521], [9.023, 2.87, 19.538], [8.776, 4.386, 23.595], [3.572, 9.626, 21.633], [1.039, 2.629, 21.828], [0.306, 2.378, 18.882], [0.617, 9.921, 16.282], [2.438, 4.377, 20.018], [4.729, 6.412, 17.618], [1.41, 0.889, 17.774], [8.081, 5.877, 12.313], [10.071, 9.628, 23.225], [3.549, 6.192, 19.483], [0.721, 7.876, 23.645], [0.715, 0.88, 23.647], [4.821, 2.629, 23.224], [5.658, 2.423, 17.185], [0.719, 4.376, 23.646], [7.674, 4.338, 20.078], [3.528, 7.879, 23.588], [3.946, 9.827, 19.515], [10.07, 2.629, 23.222], [6.231, 7.914, 18.107], [2.48, 0.978, 19.99], [6.609, 0.864, 18.094], [6.295, 9.627, 21.826], [8.818, 6.131, 21.637], [0.047, 5.772, 14.815], [7.648, 3.736, 13.801], [4.86, 7.917, 19.608], [2.202, 9.566, 15.036], [4.713, 4.678, 15.775], [8.946, 0.83, 13.571], [6.52, 8.207, 15.916], [4.876, 4.34, 19.144], [8.842, 2.642, 15.852], [5.368, 9.799, 17.926], [3.218, 4.168, 13.55], [6.934, 7.462, 14.12], [1.235, 8.104, 18.003], [2.908, 0.712, 15.908], [8.821, 7.257, 14.835], [4.791, 1.754, 15.115], [10.308, 9.764, 12.165], [8.905, 9.376, 15.942], [10.088, 4.718, 19.096], [8.039, 3.162, 17.734]]}, "structure_after_r2SCAN": {"cell_angstrom": [10.5, 10.5, 29.0], "elements": "Si Si O O Si O O Si O Si Si Si O O O O Si Si O O O O Si O O O O O Si O Si O O O O O Si O Si O Si O O O O O O O O O Si O Si Si Si Si O Si O O O O O Si Si O O O O O O Si O O O O O O Hf O O O O O Hf O O Hf O Hf O O Hf O O O Hf Hf O Hf Hf O O Hf O O O O Hf Hf O Hf Hf Hf O O O O Hf O O O O O O O Hf O Hf Hf O O Hf O O O O Hf Hf Hf O Hf O O Po O O Po O O O O Po O Ca Po Ca O O Ca O Ca O O", "tags": "10011110111001011101001010100101101010011100011111101000111000010011101011221221211222222111112112122221121222212121111222111111212221212121112211111111111111111111", "positions_angstrom": [[7.08, 4.378, 12.41], [10.06, 7.42, 6.449], [2.42, 7.739, 7.588], [3.64, 8.451, 10.031], [10.366, 0.969, 12.577], [0.576, 3.525, 9.532], [6.007, 5.863, 9.894], [6.4, 3.985, 6.996], [5.529, 10.025, 10.571], [2.691, 1.62, 12.085], [7.554, 0.277, 12.696], [7.18, 6.887, 6.143], [9.618, 8.591, 7.501], [1.306, 7.774, 15.442], [2.889, 2.609, 8.512], [1.99, 1.191, 10.584], [0.564, 3.457, 11.143], [7.353, 4.941, 9.65], [6.654, 5.325, 6.053], [10.472, 4.895, 11.662], [2.307, 5.9, 5.792], [6.117, 7.909, 5.412], [4.852, 5.277, 10.906], [0.992, 3.598, 6.986], [4.29, 3.99, 10.118], [8.722, 7.001, 5.583], [9.945, 7.458, 11.4], [6.251, 1.048, 8.559], [8.091, 9.01, 7.866], [3.932, 2.257, 12.924], [3.432, 8.661, 8.438], [3.371, 10.487, 12.039], [1.362, 1.247, 13.18], [0.709, 1.144, 8.433], [5.563, 4.996, 12.354], [4.889, 4.062, 7.565], [9.328, 5.983, 11.338], [2.571, 5.163, 8.266], [4.986, 8.916, 6.037], [1.818, 8.004, 12.092], [1.596, 0.175, 9.384], [0.846, 9.302, 9.899], [0.806, 8.001, 5.545], [0.138, 6.085, 7.21], [6.625, 2.439, 6.414], [3.074, 6.404, 13.75], [7.59, 0.853, 11.151], [7.338, 3.844, 10.871], [10.08, 2.229, 11.592], [8.682, 5.823, 9.872], [3.198, 7.193, 12.375], [2.778, 10.134, 8.43], [0.524, 8.658, 11.353], [1.266, 2.675, 8.32], [3.678, 4.028, 8.632], [6.469, 0.862, 6.935], [3.523, 6.118, 11.209], [4.247, 9.397, 11.262], [6.302, 0.489, 13.545], [7.447, 4.266, 8.195], [7.717, 10.283, 6.878], [4.834, 8.659, 7.644], [3.55, 8.438, 5.351], [6.802, 0.188, 9.881], [1.484, 5.181, 7.04], [7.299, 7.582, 7.628], [1.981, 3.29, 11.894], [7.828, 9.535, 9.355], [7.796, 9.145, 12.711], [5.354, 0.035, 6.01], [4.469, 8.233, 12.404], [2.321, 7.546, 5.973], [9.957, 5.558, 16.542], [3.756, 8.692, 15.638], [3.425, 5.136, 23.247], [5.87, 8.63, 23.295], [7.431, 8.572, 19.617], [6.19, 6.878, 21.483], [7.307, 1.63, 21.763], [2.538, 10.483, 17.661], [3.469, 6.875, 21.286], [7.313, 6.787, 17.58], [2.368, 8.638, 19.649], [8.724, 10.378, 21.286], [7.307, 5.129, 21.769], [8.678, 8.63, 23.244], [3.424, 1.631, 23.238], [2.058, 8.627, 21.764], [5.865, 1.626, 23.288], [1.143, 4.885, 17.814], [7.85, 1.725, 19.476], [7.402, 1.751, 15.92], [8.974, 10.131, 19.223], [2.272, 6.708, 17.676], [8.672, 1.632, 23.239], [4.979, 1.639, 19.509], [3.364, 6.778, 15.866], [9.972, 6.878, 22.872], [-0.112, 10.96, 18.236], [2.058, 5.129, 21.769], [4.723, 10.376, 22.866], [6.189, 3.38, 21.48], [0.944, 10.379, 21.485], [5.884, 5.182, 17.434], [2.462, 3.339, 17.482], [5.869, 5.125, 23.298], [-0.192, 2.395, 15.768], [8.717, 3.383, 21.286], [4.721, 6.877, 22.874], [2.055, 1.63, 21.767], [3.468, 3.386, 21.288], [8.62, 6.815, 19.151], [7.31, 8.628, 21.768], [3.715, 3.252, 19.114], [0.939, 6.878, 21.477], [7.72, 10.233, 17.699], [9.84, 8.376, 18.803], [1.845, 5.128, 15.675], [8.936, 3.632, 19.231], [8.676, 5.136, 23.244], [3.471, 10.376, 21.282], [0.938, 3.379, 21.477], [0.107, 3.093, 18.311], [0.76, 10.421, 15.825], [2.276, 5.009, 19.602], [4.809, 7.051, 17.414], [1.288, 1.572, 17.301], [8.143, 5.703, 12.473], [9.971, 10.378, 22.874], [3.61, 6.968, 19.202], [0.62, 8.626, 23.294], [0.614, 1.63, 23.296], [4.72, 3.379, 22.873], [5.26, 3.142, 17.453], [0.619, 5.126, 23.294], [7.513, 5.103, 19.694], [3.428, 8.629, 23.237], [3.716, 10.387, 19.191], [9.969, 3.379, 22.871], [6.225, 8.647, 17.794], [2.359, 1.678, 19.593], [6.384, 1.52, 18.008], [6.194, 10.377, 21.475], [8.718, 6.88, 21.286], [0.243, 6.279, 14.807], [7.211, 3.44, 13.604], [4.855, 8.609, 19.326], [2.535, 10.173, 14.762], [4.849, 5.278, 15.665], [8.968, 0.9, 13.455], [6.814, 8.925, 15.674], [4.742, 5.135, 19.084], [8.606, 3.36, 15.556], [5.224, 10.459, 17.625], [3.108, 4.101, 13.952], [7.16, 7.827, 14.118], [1.127, 8.798, 17.629], [3.196, 1.376, 15.524], [9.08, 7.771, 14.762], [5.433, 1.983, 14.747], [10.437, 9.913, 12.152], [8.878, 10.299, 15.716], [10.039, 5.404, 19.106], [7.842, 3.893, 17.466]]}, "run_times": ["melt and quench of 2 cells with the learned potential PET-MAD, 64 runs (164 atoms): 1,978 to 8,835 s each on 4 vCPUs (AMD EPYC, Intel Xeon).", "r²SCAN relaxation, 127 runs (164 atoms): 495 to 2,556 s each on 16 vCPUs (AMD EPYC, Intel Xeon).", "HSE06 single point, 4 runs (164 atoms): 1,406 to 2,789 s each on 16 vCPUs (Intel Xeon)."]}